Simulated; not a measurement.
{"material": "amorphous In₄₆Ga₂₄Zn₂₀Sn₁₀ oxide", "nominal_atomic_percent": {"Ga": 9.8, "In": 18.78, "O": 59.18, "Sn": 4.08, "Zn": 8.16}, "how_its_cells_were_made": "The learned potential PET-MAD-S 1.6 cooled 6 melts of about 98 atoms (starting temperature 3200 to 3700 K) at 72 to 220 K/ps, with its pressure corrected to DFT's, to 45% of their starting temperature, and then to 300 K in a few ps. VASP, in r²SCAN+rVV10 without spin, then relaxed each glass's atoms and volume at 0 K. Springs kept the hot anions from pairing. So fast a quench leaves more disorder than a real glass has, and the composition may really crystallise or unmix.", "cell": "Number 1 of 6. One cell's values scatter about the glass's.", "atoms_in_the_cell": {"Ga": 10, "In": 18, "O": 58, "Sn": 4, "Zn": 8}, "structure": {"method": "A learned potential's quench, last relaxed in r²SCAN+rVV10 by our DFT code.", "cubic_cell_side_angstrom": 10.793, "positions_angstrom": {"Ga": [[5.3, 8.97, 4.74], [6.99, 5.44, 2.29], [7.23, 9.94, 7.84], [1.23, 7.49, 1.5], [5.63, 0.85, 1.94], [7.31, 3.32, 7.64], [3.13, 3.67, 5.82], [3.54, 7.78, 10.34], [7.48, 8.95, 2.31], [4.81, 1.37, 7.04]], "In": [[0.21, 2.08, 5.38], [0.41, 7.31, 9.14], [8.37, 6.51, 7.82], [0.72, 4.81, 3.26], [5.87, 3.44, 4.42], [2.6, 8.2, 4.16], [3.06, 4.87, 8.35], [0.13, 9.46, 6.52], [7.93, 1.55, 10.5], [2.96, 1.0, 4.09], [8.68, 7.47, 4.59], [4.1, 6.32, 2.16], [10.24, 4.0, 8.59], [8.61, 2.52, 3.03], [1.91, 1.32, 8.49], [7.57, 0.51, 5.25], [3.44, 9.0, 7.55], [5.52, 6.24, 6.81]], "O": [[6.05, 10.73, 6.6], [6.75, 5.04, 8.24], [2.02, 2.9, 4.55], [1.33, 3.31, 1.78], [0.55, 3.04, 10.03], [4.91, 8.15, 6.36], [7.16, 10.57, 9.58], [7.43, 5.27, 0.55], [9.38, 1.0, 4.28], [7.11, 8.17, 8.45], [8.02, 8.25, 0.44], [4.73, 4.68, 5.68], [2.34, 7.93, 8.93], [8.75, 10.59, 7.01], [2.07, 5.12, 6.46], [4.6, 7.65, 3.63], [3.74, 9.95, 4.61], [4.43, 2.06, 5.29], [4.5, 6.27, 8.69], [9.04, 9.96, 2.16], [1.19, 5.31, 9.17], [7.71, 4.35, 3.63], [10.31, 6.11, 4.64], [7.69, 7.12, 2.81], [6.14, 9.91, 1.43], [1.06, 0.16, 4.95], [6.08, 1.96, 0.53], [7.29, 2.65, 5.88], [2.64, 6.25, 0.56], [6.66, 1.59, 3.36], [5.31, 4.74, 2.66], [1.85, 8.22, 6.11], [0.63, 10.41, 8.21], [7.0, 9.42, 4.19], [2.24, 6.25, 3.23], [0.86, 8.55, 3.02], [3.14, 2.88, 7.55], [0.12, 5.78, 1.38], [10.25, 7.52, 7.28], [9.84, 0.49, 10.33], [7.45, 6.53, 5.91], [2.06, 0.96, 10.54], [9.71, 9.15, 4.9], [0.95, 0.49, 2.2], [10.17, 3.49, 4.12], [5.24, 7.16, 0.38], [0.02, 8.12, 0.19], [4.54, 9.21, 9.54], [3.84, 0.88, 2.21], [5.76, 2.34, 8.32], [9.04, 4.54, 7.03], [0.21, 2.26, 7.41], [9.51, 5.93, 9.45], [2.79, 8.63, 1.11], [3.42, 0.26, 7.51], [8.57, 2.56, 8.81], [9.27, 2.42, 1.16], [3.46, 3.89, 10.25]], "Sn": [[0.38, 1.69, 0.7], [1.64, 4.52, 0.23], [10.57, 10.22, 3.43], [6.31, 8.87, 10.36]], "Zn": [[2.71, 10.51, 1.07], [4.84, 2.65, 10.03], [9.09, 6.41, 0.5], [8.95, 4.67, 5.17], [0.81, 6.48, 6.09], [9.81, 0.83, 8.32], [6.02, 5.67, 9.99], [9.55, 9.55, 0.27]]}}, "density": {"method": "The volume that VASP's r²SCAN+rVV10 gave after the learned potential's quench.", "known_error": "It was 4% from the measured density (root mean square) in 45 oxide glasses and dense films.", "g_per_cm3": 6.19}, "thermal_conductivity": {"method": "Calculated by the harmonic theory of Allen and Feldman, in r²SCAN+rVV10 without spin, by our plane-wave PAW DFT code. That relaxed the cell's atoms again at its volume, to 0.003 eV/Å, and found its force constants by perturbation theory, at 500 eV and Γ. They were interpolated to 4×4×4 wavevectors, with the long-ranged forces of the Born charges. A mode's diffusivity sums its couplings to the others by the heat flux, and we gave that sum's delta function a Gaussian's standard deviation of 1 meV, which is four spacings of the lower half of the modes. The modes have Bose–Einstein statistics, and the structure is frozen at every temperature. Anharmonicity, the long free paths of sound waves, any electrons' heat and a film's interfaces are left out.", "known_error": "It usually reads low, and it failed its check on films. For about 55 bulk oxide glasses at room temperature, it gave a median 0.8 of the measured value, and 0.65 to 1.1 for eight in ten. About a quarter of those were measured as diffusivities, which we multiplied by our own heat capacities. For 19 oxide and nitride films the median was 0.8 too, but that range was 0.5 to 1.6, and it predicted the changes between one laboratory's films no better than assuming none. In–Zn and In–Ga–Zn oxides read 0.45 to 0.75, and no oxide of Hf or Zr could be checked. Other temperatures are nearly unchecked, and the cold values can be much lower still, as Si₃N₄'s was at 100 K.", "at_300_k_w_per_m_k": 0.775, "along_x_y_and_z_at_300_k_w_per_m_k": [0.794, 0.728, 0.804], "by_temperature_w_per_m_k": {"100 K": 0.453, "150 K": 0.587, "200 K": 0.675, "250 K": 0.735, "300 K": 0.775, "400 K": 0.825, "500 K": 0.851, "600 K": 0.867}}, "dielectric_response": {"method": "Perturbation theory in r²SCAN+rVV10 by our DFT code, on a shifted 2×2×2 mesh, with the ions' part from the harmonic modes at Γ. One soft mode can dominate that part in a cell.", "known_error": "These weren't themselves checked against measurements. In 356 oxide cells both constants were a median 2% above those of a method in VASP, whose static constant erred by about 25% against measured oxides. That one was 1.6 to 1.8 times too high for five of nine films with much La or Zr, and only 0.4 to 0.6 of the four highest measured constants, those of Nb₂O₅, SrTa₂O₆, LaLuO₃ and a bismuth borate.", "electronic_dielectric_constant": 4.13, "static_dielectric_constant": 15.1, "mean_born_charges_e": {"Ga": 2.95, "In": 3.23, "O": -2.08, "Sn": 4.0, "Zn": 2.14}}, "notes_on_the_results": {"remarks": ["2 of the 6 melts showed Bragg peaks at first, and ended amorphous only when cooled again, faster."]}, "run_times": ["r²SCAN+rVV10 relaxation, perturbation theory with a field and Allen–Feldman sums in our DFT code (98 atoms): 601 s on 16 vCPUs (AMD EPYC)."]}